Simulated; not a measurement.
{"formula": "LaCr2Al20", "space_group": "Fd-3m", "property": "surface energy and work function", "of": {"face": "(1 0 0)", "terminations": ["half a plane of Al, with Al at 0.68 Å beneath it as cut", "half a plane of Al, with 2 Al at 0.29 Å beneath it as cut"]}, "method": {"name": "r²SCAN on a slab", "program": "dft", "known_error": "In our r²SCAN tests on four faces of Fe and Ni, work functions were 0.25 to 1.0 eV too low, and Fe's mean surface energy matched measurement; other magnets' are untested."}, "notes": ["The slab was started in the crystal's magnetic order, and no other was tried at the face.", "The surface stress is rough: in our test on one face of a metal, it went from 0.8 to 1.9 N/m with the mesh and the thickness.", "The moments are sizes, for each element's outermost atoms, however deep those lie. Each is within a sphere whose radius is about 0.4 of its atom's shortest bond, so a change in that bond at the face changes the value by that alone.", "The cut leaves half of one plane on each side, and a face that ends in a whole plane can have very different values.", "The slab's two sides differ, so its energy and stress are their means, and any pair of numbers is in the order of the terminations.", "The slab is bare and stoichiometric. A learned potential (PET-OMat) chose its cut and starting positions, from which r²SCAN relaxed it, with its middle held. A reconstruction may have been missed, and no other thickness was tried.", "The remaining notes are on the crystal's structure and ground state.", "r²SCAN puts the magnetic metals Cr, Fe and Co too low in energy beside many of their compounds, so one that has been made can seem unstable, most of all where that element is among its competing phases.", "r²SCAN can give a metal moments that are too large, or that the real one lacks, and can choose the wrong order."], "caution": "Some of these results are doubtful; see the notes after them.", "values": {"mean_surface_energy_J_per_m2": 1.12, "work_function_eV": [4.37, 3.99], "mean_tensile_surface_stress_averaged_over_directions_N_per_m": 1.1, "outer_atoms_move_out_from_slab_middle_A": [{"Al": -0.05}, {"Al": -1.14}], "moment_within_spheres_of_topmost_atoms_μB": [{"Cr": 2.63}, {"Cr": 1.71}], "their_moment_within_spheres_in_the_crystal_μB": [{"Cr": 1.76}, {"Cr": 1.76}]}, "structure": {"origin_choice": 2, "cell": {"a": 14.443}, "sites": [["La", "8a", 0.125, 0.125, 0.125], ["Cr", "16d", 0.5, 0.5, 0.5], ["Al", "16c", 0, 0, 0], ["Al", "48f", 0.4894, 0.125, 0.125], ["Al", "96g", 0.0579, 0.0579, 0.3277]], "relaxed_in": "r²SCAN", "starting_structure": "a measured one from the Crystallography Open Database", "slab": {"atoms": 92, "thickness_A": 14.4, "surface_cell": {"a": 10.21, "b": 10.21, "gamma": 90.0}}}, "ground_state": {"method": "r²SCAN", "program": "dft", "energy_above_hull_meV_per_atom": 4, "magnetic_order": "ferromagnetic"}, "notes_on_the_results": {"notes": ["Relaxing forms new Al–Al bonds of 2.73 Å in place of severed ones.", "It moves Al atoms by up to 1.7 Å, so the values are of a face that has rearranged, and may no longer end as it was cut.", "The cut breaks 38.3 Al–Al (2.71 to 3.11 Å), 7.7 Cr–Al (2.56 to 2.76 Å) and 7.7 La–Al (3.13 to 3.23 Å) bonds per nm², for the two new faces together.", "Another cut of this face gives 1.11 J/m², as the mean of its two sides."]}, "run_times": {"this_property": ["The learned potential PET-OMat, first guess at the structure, which DFT may not use (46 atoms): 13 s on 4 vCPUs (AMD EPYC).", "The learned potential PET-OMat, screening and relaxations of candidate slabs, 4 runs: from 52 s (at most 96 atoms, 1 face) to 4.7 min (at most 200 atoms, 4 faces) on 16 vCPUs (Intel Xeon), summing to 7.9 min.", "r²SCAN relaxation in a fixed cell, 6 runs (92 atoms, spin-polarised, cell with vacuum): from 1.8 min (16 k-points, 5 steps) to 6.1 min (16 k-points, 8 steps) on 16 vCPUs, summing to 22 min.", "r²SCAN single point, 9 runs (spin-polarised): from 1.9 min (92 atoms, 36 k-points, cell with vacuum) to 5.3 min (92 atoms, 24 k-points, cell with vacuum) on 16 vCPUs (AMD EPYC), summing to 27 min.", "Together these used 15 vCPU-hours.", "These runs were for 6 cuts of its faces together."]}}